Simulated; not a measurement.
{"formula": "Ca2Cr(PO4)2·2H2O", "space_group": "P-1", "property": "refractive index and optical absorption", "method": {"name": "r²SCAN+U by independent particles, moved to HSE06's gap, without excitons, local fields, phonons or spin–orbit coupling", "program": "dft", "known_error": "We have no test on magnets, and in our tests on 54 other crystals with direct gaps over 1.2 eV, it missed the refractive index measured below the gap by 3% on average."}, "notes": ["In a magnet one shift for all transitions is crude, and those within an ion's own shell, which colour many such crystals, are missing.", "The onsets share the error of HSE06's gap. In our tests on 44 magnetic insulators of 3d metals, HSE06 missed the measured gap, mostly an edge of absorption, by 0.7 eV on average, and was usually too wide.", "Coordinates of k are in the reciprocal axes of the conventional cell.", "The remaining notes are on the crystal's structure and ground state.", "In our tests on oxides, the gap in r²SCAN with a U missed measured ones by 0.5 eV on average, and was about as often too wide as too narrow.", "r²SCAN+U can choose the wrong magnetic order, or give one to a crystal that really has none."], "caution": "Some of these results are doubtful; see the notes after them.", "values": {"refractive_index_at_long_wavelengths": 1.64, "electronic_permittivity": 2.68, "refractive_index_at_589_nm": 1.65, "refractive_index_at_589_nm_by_polarisation": {"at 41° from a": 1.63, "at 45° from c": 1.65, "at 49° from a": 1.67}, "birefringence_at_long_wavelengths": 0.032, "birefringence_at_589_nm": 0.032, "abbe_number": 76, "onset_of_direct_absorption_at_1_per_μm_eV": 4.43, "onset_above_band_gap_eV": 0.06, "onset_of_direct_absorption_at_10_per_μm_eV": 7.61, "direct_absorption_at_589_nm_per_μm": 0, "efficiency_of_an_ideal_solar_cell_0.5_μm_thick_by_direct_absorption_percent": 0.0}, "structure": {"cell": {"a": 5.593, "b": 5.831, "c": 6.588, "alpha": 87.63, "beta": 74.4, "gamma": 69.23}, "sites": [["Ca", "2i", 0.327, 0.4016, 0.7656], ["Cr", "1a", 0, 0, 0], ["H", "2i", 0.0844, 0.7223, 0.3289], ["H", "2i", 0.1937, 0.0676, 0.5718], ["P", "2i", 0.3591, 0.2522, 0.2355], ["O", "2i", 0.0675, 0.1528, 0.7094], ["O", "2i", 0.1365, 0.3301, 0.1228], ["O", "2i", 0.3093, 0.4568, 0.4021], ["O", "2i", 0.3833, 0.0059, 0.3323], ["O", "2i", 0.3778, 0.7579, 0.9307]], "relaxed_in": "r²SCAN+U (U = 1 eV on Cr)", "starting_structure": "a calculated one from the Open Quantum Materials Database"}, "ground_state": {"method": "r²SCAN+U", "program": "dft", "energy_above_hull_meV_per_atom": 24, "magnetic_order": "ferromagnetic", "kind_of_order_is_decided_in_this_method": false}, "notes_on_the_results": {"notes": ["Every transition is moved up by 1.90 eV, which makes the least direct gap 4.43 eV, as in HSE06. The band gap in HSE06 is 4.37 eV, and without phonons nothing is absorbed between the two.", "The transition across r²SCAN+U's least direct gap, at a point near k = (0.21, 0.43, −0.15), is weak: its Kane energy 2|p|²/m is 0.04 eV, as a mean over polarisations. No transition at that point up to 3.0 eV higher has a mean Kane energy of 1 eV.", "Some polarisation reaches 1 per μm at 4.43 eV, but from 4.58 to 5.45 eV none does, and only at 7.43 eV do they all. The first polarisation lies at 5° from a and the last at 32° from c, 88° apart. In between, the strongest absorption falls back to 0.00 per μm, at 4.74 eV.", "Up to 11 eV, the mean ε₂, smoothed by 0.1 eV, has a peak of 0.54 at 7.7 eV.", "A weaker band lies below the main absorption, and the onset at 1 per μm may be either's.", "The remaining notes are on the crystal's structure and ground state.", "The magnetic order is undecided, since the lowest states are too close to rank with confidence."]}, "run_times": {"this_property": ["HSE06 single point with band energies (19 atoms, 40 k-points, bands at 5 k-points, spin-polarised): 19 s on 16 vCPUs (AMD EPYC).", "r²SCAN+U single point with independent-particle optics (19 atoms, 288 k-points, 144-point k-mesh for the optics, 118 bands, k·p interpolation between the k-points, spin-polarised): 75 s on 16 vCPUs (Intel Xeon).", "r²SCAN+U single point with independent-particle optics (19 atoms, 288 k-points, 1 k-point for the optics, 43 empty bands, spin-polarised): 33 s on 16 vCPUs (AMD EPYC).", "Together these used 34 vCPU-minutes."]}}